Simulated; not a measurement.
{"formula": "Mg2Ga2SeS4", "space_group": "P-3m1", "property": "doping limits", "method": {"name": "r²SCAN+rVV10 supercells of the charged native defects, at one k-point, corrected for their size, and set against HSE06's band edges", "program": "VASP 6.6.1, with our DFT code for the band edges and the permittivity, and pydefect 0.10.1 for the correction", "known_error": "Where two crystals' limits differed by 0.75 eV or more, the one with the lower value had reached the higher measured carrier density in 26 of 26 p-type pairs, mostly against three oxides, and 36 of 47 n-type ones, and in wide gaps the limits can be too hopeful by 0.7 eV or more."}, "notes": ["The limits are from vacancies of Mg, Ga, Se and S; interstitial Mg, Ga, Se and S; the antisites S on Mg, S on Ga, Se on Mg, Se on Ga, Mg on S, Mg on Se, Ga on S, Ga on Se, Ga on Mg and Mg on Ga. Net charges are in brackets, with any spin. With its electrons paired, each is taken at its usual charges, or, if it has none, at growing charges of both signs, up to one that is too great for it, and beyond 4 only as far as its ions' full charges lead. Unpaired electrons are tried where one of those states has a level for them. A listed state needn't be the defect's stable one anywhere in the gap, and at a high charge may include carriers that the host traps beside it. The supercell has 63 atoms, and its images lie 9.9 Å apart. There, at one mean-value k-point, away from Γ, VASP relaxed 124 defect structures with PBEsol, and then, with r²SCAN+rVV10, each defect's best at each charge that it held. A relaxation stops, often at its first step in the second functional, once it is predicted to gain under 4 meV more in the first or 8 meV in the second, and that gain is counted. One that runs out of steps may have up to 50 meV left. The size correction (after Kumagai and Oba) uses a static permittivity of 7.3 to 10.8 by axis.", "A limit is the Fermi level at which the first of these native defects costs nothing, and says nothing of whether a dopant dissolves or is shallow."], "caution": "The crystal's structure or ground state is in some doubt; see the notes after the results.", "structure": {"cell": {"a": 3.734, "c": 15.343}, "sites": [["Mg", "2d", "1/3", "2/3", 0.1056], ["Ga", "2d", "1/3", "2/3", 0.6661], ["Se", "1a", 0, 0, 0], ["S", "2d", "1/3", "2/3", 0.3971], ["S", "2d", "1/3", "2/3", 0.8084]], "relaxed_in": "r²SCAN+rVV10", "starting_structure": "a calculated one, made by putting other elements into a structure from the Materials Project or the Crystallography Open Database and relaxing it with the learned potential PET-OMat"}, "values": {"host_band_gap_eV": 1.34, "p_type_limit_above_valence_band_eV": 0.09, "n_type_limit_below_conduction_band_eV": 0.35, "growth_for_these_limits": "the best for each doping"}, "ground_state": {"method": "r²SCAN+rVV10", "program": "our DFT code", "energy_above_hull_meV_per_atom": 42, "magnetic_order": "none"}, "notes_on_the_results": {"notes": ["Aligned by the mean electrostatic potential, HSE06's valence-band top lies 0.27 eV below r²SCAN+rVV10's, and its conduction-band bottom 0.19 eV above r²SCAN+rVV10's, whose gap is 0.88 eV with the supercell's settings. The chemical potentials are bounded by the crystal's competing phases, calculated in our DFT code with r²SCAN+rVV10 at 0 K. Any lower form of its own formula is ignored. These energies put the crystal 42 meV per atom above its competing phases of other formulas, so it is taken as level with them, which narrows the chemical potentials' range or fixes them.", "p-type limit: 0.09 eV, counted from the valence-band top into the gap. With the Fermi level there, Ga on Mg (+) costs nothing. By HSE06's edges that is too near the edge to tell whether p-type doping is hindered. This is with chemical potentials, counted from the elements at 0 K, of −3.21 eV for Mg, −1.84 eV for Ga, 0.00 eV for Se and −0.18 eV for S, in equilibrium with elemental Se, solid MgS from the Materials Project, solid MgGa₂S₄ from the Materials Project and solid Mg₃Ga₄Se₄S₅ from our own calculations. The limit depends on how stable solid Mg₃Ga₄Se₄S₅ really is, for which only a predicted structure was used.", "In that growth, with the Fermi level at the valence-band top, the formation energies, in the order in which the donors would pin it, are −0.09 eV for Ga on Mg (+), 0.42 eV for Se on Mg (2+), 0.63 eV for the Se vacancy (2+), 1.24 eV for S on Mg (2+), 2.02 eV for interstitial Ga (3+), 3.81 eV for Mg on Se (4+), 2.07 eV for interstitial Mg (2+), 3.25 eV for Ga on S (3+), 3.65 eV for Ga on Se (3+), 1.32 eV for Se on Mg (+, spin 1/2), 3.11 eV for interstitial Ga (2+, spin 1/2), 4.70 eV for Mg on Se (3+, spin 1/2), 1.83 eV for S on Mg (+, spin 1/2), 3.78 eV for Mg on S (2+), 3.88 eV for Ga on S (2+, spin 1/2), 4.05 eV for Ga on Se (2+, spin 1/2), 2.12 eV for the S vacancy (+, spin 1/2), 5.44 eV for Mg on Se (2+), 2.92 eV for interstitial Ga (+), 3.29 eV for interstitial Mg (+, spin 1/2), 4.25 eV for Ga on S (+) and 5.14 eV for Ga on Se (+). Where a defect costs more at a greater charge, by these energies it never takes that charge with the Fermi level in the gap. For the S vacancy (2+) there is only a rough estimate from PBEsol, by which it would pin the Fermi level later. Ga on Mg (+) has 3 S at 2.46 Å and 3 Se at 2.59 Å, where Mg had 3 S at 2.53 Å and 3 Se at 2.70 Å.", "n-type limit: 0.35 eV, counted from the conduction-band bottom into the gap. With the Fermi level there, Mg on Ga (−) costs nothing. This is with chemical potentials, counted from the elements at 0 K, of −2.27 eV for Mg, −0.42 eV for Ga, −0.94 eV for Se and −1.13 eV for S, in equilibrium with solid MgS from the Materials Project, solid MgGa₂S₄ from the Materials Project, solid Mg₃Ga₄Se₄S₅ from our own calculations and solid GaS from the Materials Project.", "In that growth, with the Fermi level at the conduction-band bottom, the formation energies, in the order in which the acceptors would pin it, are −0.35 eV for Mg on Ga (−), 1.01 eV for the Ga vacancy (3−), 1.33 eV for Ga on S (3−), 1.06 eV for the Mg vacancy (2−), 1.51 eV for the S vacancy (2−), 4.10 eV for Mg on S (4−), 2.30 eV for interstitial S (2−), 4.81 eV for S on Mg (4−), 1.23 eV for Ga on Mg (−), 3.96 eV for Mg on S (3−, spin 1/2), 2.65 eV for interstitial Se (2−), 1.39 eV for Ga on S (−), 3.55 eV for the Se vacancy (2−), 4.21 eV for S on Mg (2−), 4.26 eV for Mg on S (2−), 4.96 eV for Se on Mg (2−), 4.14 eV for Mg on S (−, spin 1/2), 4.66 eV for S on Mg (−, spin 1/2) and 4.96 eV for Se on Mg (−, spin 1/2). Where a defect costs more at a greater charge, by these energies it never takes that charge with the Fermi level in the gap. For the S vacancy (3−), S on Mg (5−), Se on Mg (4−), Mg on Se (2−) and Mg on Se (4−) there is only a rough estimate from PBEsol, by which each would pin the Fermi level later. Mg on Ga (−) has 4 S at 2.31 to 2.48 Å, where Ga had 4 S at 2.18 to 2.36 Å.", "S on Mg (4+), S on Mg (3+), S on Ga (3+), S on Ga (+), S on Ga (2+), Se on Mg (4+), Se on Mg (3+), Se on Ga (3+), Se on Ga (+), Se on Ga (2+), Mg on S (4+), Mg on S (3+), Ga on S (5+), Ga on S (4+), Ga on Se (5+) and Ga on Se (4+) are left out, since each doesn't hold that charge here, and takes electrons from the valence band or from distant atoms. The S vacancy (−), the Se vacancy (−), S on Mg (3−) and Ga on Se (−) are left out, since each doesn't hold that charge here, and gives electrons to the conduction band or to distant atoms. Whether a defect holds a charge was tested only in PBEsol or r²SCAN, so a state that is left out might be held with the Fermi level between r²SCAN's band edge and HSE06's. The p-type limit lies beyond r²SCAN's own band edge, so such a state could pin the Fermi level sooner. A hole or an electron in a wide orbital that is made of a band's own states is taken to move with that band's edge from r²SCAN to HSE06. The formation energies above include that change, which is 0.19 eV for Se on Mg (−, spin 1/2).", "The remaining notes are on the crystal's structure and ground state.", "At its size, the gap in r²SCAN+rVV10 is typically 20 to 40% too narrow, by our tests, and can be under half the real one."]}, "run_times": {"this_property": ["Our DFT code, r²SCAN single point (9 atoms, 72 k-points): 4 s on 4 vCPUs (Intel Xeon 6975P-C).", "Our DFT code, r²SCAN single point (9 atoms, 300 k-points): 3 s on 16 vCPUs (AMD EPYC).", "Our DFT code, r²SCAN single point with band energies, 3 runs (9 atoms, 144 k-points): from 10 s (bands at 4 k-points) to 38 s (bands at 95 k-points) on 4 vCPUs, summing to 61 s.", "Our DFT code, HSE06 single point (9 atoms, 98 k-points): 23 s on 16 vCPUs (Intel Xeon).", "Our DFT code, r²SCAN DFPT Γ-point phonons, permittivity and Born charges with their ground state (9 atoms, 144 k-points, 432-point k-mesh for the density and further k-points of its own for the field's response): 3.1 min on 4 vCPUs (Intel Xeon 6975P-C).", "pydefect, finite-size charge corrections, 165 runs: 2 to 3 s each on 4 vCPUs, summing to 5.7 min.", "Its runs, timed or not, include those on the perfect crystal, and any on an element, but not those behind its hull of competing phases."]}}